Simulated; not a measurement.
{"formula": "Mg5Te4Se", "space_group": "P3m1", "property": "point defect", "of": {"defect": "Te vacancy", "site": ["Te", "1b", "1/3", "2/3", 0.8205]}, "method": {"name": "r²SCAN+rVV10 supercell at one k-point, searched from several starting structures in PBEsol, corrected for its size, and set against HSE06's band edges", "program": "VASP 6.6.1, with our DFT code for the band edges and the permittivity, and pydefect 0.10.1 for the correction", "known_error": "Seven anion vacancies' levels were 0.6 eV from measured ones on average; formation energies were 0.5 eV off for Schottky and Frenkel pairs, nearly all in halides, and a like calculation of neutral oxygen vacancies was 0.8 eV off."}, "notes": ["The remaining notes are on the crystal's structure and ground state.", "The gap in r²SCAN+rVV10 is typically 20 to 30% too narrow, by our tests.", "With spin–orbit coupling a gap in r²SCAN+rVV10 is usually too narrow, so it needn't be nearer the real one than the gap without."], "caution": "Some of these results are doubtful; see the notes after them.", "values": {"host_band_gap_eV": 2.71, "stable_charges": [2, 0], "further_charges_may_be_stable": true, "transition_levels": [{"charges": "+2/0", "above_valence_band_eV": 1.58, "below_conduction_band_eV": 1.13}], "formation_energy_with_fermi_level_at_valence_band_top_eV": {"+2": -1.5, "+1": 0.12, "0": 1.66, "-1": 4.46, "-2": 7.32}, "formation_energy_with_fermi_level_in_mid_gap_eV": 1.21, "growth_for_these_energies": {"favours_the_defect": "most", "chemical_potentials_from_elements_at_0_K_eV": {"Te": -2.06}, "in_equilibrium_with": ["the phases into which the crystal would decompose, in its place", "elemental Mg", "solid MgSe from the Materials Project"]}, "opposite_growth": {"chemical_potentials_from_elements_at_0_K_eV": {"Te": -0.09}, "in_equilibrium_with": ["the phases into which the crystal would decompose, in its place", "solid MgSe from the Materials Project", "solid MgTe₂ from the Materials Project"], "adds_to_formation_energy_eV": 1.97}, "capture_of_a_carrier": {"charge_before": 0, "captures": "hole", "zero_phonon_line_eV": 1.54, "relaxation_energy_eV": 1.01, "mean_phonon_energy_meV": null, "huang_rhys_factor": null, "classical_barrier_to_nonradiative_capture_eV": null, "emission_peak_if_radiative_eV": null, "emission_width_at_300_K_eV": null}}, "structure": {"cell": {"a": 4.49, "c": 36.491}, "sites": [["Mg", "1a", 0, 0, 0], ["Mg", "1a", 0, 0, 0.1911], ["Mg", "1a", 0, 0, 0.3821], ["Mg", "1a", 0, 0, 0.5881], ["Mg", "1a", 0, 0, 0.794], ["Mg", "1b", "1/3", "2/3", 0.0878], ["Mg", "1b", "1/3", "2/3", 0.2788], ["Mg", "1b", "1/3", "2/3", 0.4851], ["Mg", "1b", "1/3", "2/3", 0.691], ["Mg", "1b", "1/3", "2/3", 0.897], ["Te", "1a", 0, 0, 0.1145], ["Te", "1a", 0, 0, 0.3056], ["Te", "1a", 0, 0, 0.5115], ["Te", "1a", 0, 0, 0.7175], ["Te", "1a", 0, 0, 0.9234], ["Te", "1b", "1/3", "2/3", 0.4085], ["Te", "1b", "1/3", "2/3", 0.6145], ["Te", "1b", "1/3", "2/3", 0.8205], ["Se", "1b", "1/3", "2/3", 0.0175], ["Se", "1b", "1/3", "2/3", 0.2086]], "relaxed_in": "r²SCAN+rVV10", "starting_structure": "a calculated one from the Alexandria database"}, "ground_state": {"method": "r²SCAN+rVV10", "program": "our DFT code", "energy_above_hull_meV_per_atom": 19, "magnetic_order": "none"}, "notes_on_the_results": {"notes": ["Charges from +2 to −2 were calculated, in a supercell of 80 atoms whose images lie 9.0 Å apart. There, at one mean-value k-point, away from Γ, VASP relaxed 16 defect structures with PBEsol, and then, with r²SCAN+rVV10, the best at each charge that the defect held. A relaxation stops, often at its first step in the second functional, once it is predicted to gain under 4 meV more in the first or 8 meV in the second, and that gain is counted. One that runs out of steps may have up to 50 meV left. The size correction (after Kumagai and Oba) uses a static permittivity taken as 7.1 to 7.6 by axis. In our DFT code's perturbation theory with r²SCAN a polar vibration is too near zero in frequency to fix the permittivity, and that vibration is taken as real and very soft. Of three sites it is on the one that is lowest at a charge of +2, by 0.23 and 0.45 eV in PBEsol. Its other charges were started only there, and on another site its levels may differ. Of the eight sites that Te has, only three were calculated.", "Aligned by the mean electrostatic potential, HSE06's valence-band top lies 0.28 eV below r²SCAN+rVV10's, and its conduction-band bottom 0.02 eV above r²SCAN+rVV10's, whose gap is 2.41 eV with the supercell's settings. These values leave out spin–orbit coupling, which narrows the ground state's gap by 0.26 eV. Unless it is said below, a deep level stays put while those edges move, so its depth changes by that edge's shift.", "The level (+2/0) takes more than one electron at once, but there the charge +1 lies 0.04 eV higher, so near that a negative U isn't shown. No negative state was found to be stable in the gap (though the crossing (0/−1) lies only 0.09 eV inside the conduction band).", "At a charge of +2, one Mg atom nearby moves 1.7 Å away from the site, and then has 3 Te at 2.70 Å and 1 Se at 2.70 Å. At a charge of 0, its 4 nearest Mg (at first 2.77 to 2.79 Å away) move by 0.3 to 0.6 Å inwards.", "At a charge of −2 it or the atoms near it can rearrange, but the best such structure that was found misses being stable by 0.24 eV where it comes nearest: its 4 nearest Mg (at first 2.77 to 2.79 Å away) move about 0.55 Å inwards.", "These energies put the crystal 19 meV per atom above its competing phases of other formulas, which is within the functional's error, so it is taken as level with them, which narrows the chemical potentials' range or fixes them.", "At a charge of 0 the defect can capture a hole from the valence-band top, which frees 1.54 eV. The atoms then rearrange, by 15.4 amu^½ Å in mass-weighted distance, and give 1.01 eV to phonons, so the emission peaks at 0.53 eV. An atom moves by 1.5 Å or more, so that distance is too long if a like site lies nearer. By the forces that set off that motion, the phonons' mean energy is 14 meV, and so the Huang–Rhys factor is 74. That makes the band 0.28 eV wide at half its height in the cold, and 0.54 eV at 300 K. The two states' parabolas cross 0.07 eV up, which is the classical barrier to capture without light. Any error in HSE06's gap passes into these energies. This capture is at the level (+1/0), 1.54 eV above the valence-band top and 1.17 eV below the conduction-band bottom. That isn't among the levels above, since the state at a charge of +1 misses being stable by 0.04 eV where it comes nearest. In that state, with one unpaired electron and 65% of the atoms' spin on three Mg and one Te, one Mg atom nearby moves 1.5 Å away from the site, and then has 3 Te at 2.72 Å and 1 Se at 2.81 Å. One pair of parabolas doesn't describe so long a move, so the phonons' energy, the Huang–Rhys factor and the barrier can't be trusted. By these energies so much of what the capture frees goes to phonons that it would hardly give light, so its peak and width are only for information. In our tests in GaN, this method's emission peaks were 0.15 to 0.9 eV too low.", "With the Fermi level less than 0.75 eV above the valence-band top its energy is below zero, so it would form until it had pushed the Fermi level back.", "Only the nearest neighbours are listed, so longer bonds may be left out. HSE06 often makes so wide a gap too narrow, by a few tenths of an eV or, in the widest, by over 2 eV, so levels may lie further from one edge or both than is given, and one just inside the true gap may be missed. The edges' error also passes into the formation energies of charged states, and of those with a shallow or localised carrier."]}, "run_times": {"this_property": ["Our DFT code, r²SCAN single point, 2 runs (20 atoms): 13 s (25 k-points) and 37 s (81 k-points) on 4 vCPUs (AMD EPYC).", "Our DFT code, r²SCAN single point with band energies (20 atoms, 25 k-points, bands at 26 k-points): 18 s on 16 vCPUs (AMD EPYC).", "Our DFT code, r²SCAN single point with band energies, 2 runs (20 atoms): 23 s (25 k-points, bands at 6 k-points) and 27 s (49 k-points, bands at 4 k-points) on 4 vCPUs (AMD EPYC).", "Our DFT code, HSE06 single point (20 atoms, 25 k-points): 1.9 min on 16 vCPUs (AMD EPYC).", "Our DFT code, r²SCAN DFPT Γ-point phonons, permittivity and Born charges with their ground state (20 atoms, 36 k-points, further k-points of its own for the field's response): 3.6 min on 16 vCPUs (AMD EPYC).", "pydefect, finite-size charge corrections, 18 runs: 2 to 5 s each on 4 vCPUs (AMD EPYC), summing to 52 s.", "Its runs, timed or not, include those on the perfect crystal, and any on an element, but not those behind its hull of competing phases."]}}